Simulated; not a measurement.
{"formula": "Mn3O2F6", "space_group": "Pc", "property": "plasma frequency and Fermi velocity", "method": {"name": "r²SCAN+U (U = 1.7 eV on Mn)", "program": "The DFT code and BoltzTraP2 26.3.1", "known_error": "In our tests on 28 metals, its plasma frequencies missed the measured ones by 13% in the median and were mostly too high, most of all in the magnets Fe and FeSn, at 1.7 and 2.6 times the measured."}, "notes": ["These figures depend on the U, and this method can leave a real Mott insulator metallic.", "These are the figures of the magnetic order that is given, and can change much with that order.", "The remaining notes are on the crystal's structure and ground state.", "r²SCAN+U can choose the wrong magnetic order, or give one to a crystal that really has none."], "caution": "Some of these results are doubtful; see the notes after them.", "structure": {"cell": {"a": 5.407, "b": 4.701, "c": 9.869, "beta": 95.06}, "sites": [["Mn", "2a", 0, 0.2232, 0], ["Mn", "2a", 0.227, 0.2334, 0.7448], ["Mn", "2a", 0.4786, 0.2733, 0.4905], ["O", "2a", 0.2098, 0.0679, 0.5664], ["O", "2a", 0.2505, 0.408, 0.9173], ["F", "2a", 0.0424, 0.4159, 0.1604], ["F", "2a", 0.4394, 0.0976, 0.3254], ["F", "2a", 0.5147, 0.4213, 0.6652], ["F", "2a", 0.73, 0.0268, 0.0593], ["F", "2a", 0.7641, 0.4907, 0.437], ["F", "2a", 0.9481, 0.0529, 0.829]], "relaxed_in": "r²SCAN+U (U = 1.7 eV on Mn)", "starting_structure": "a calculated one from the Materials Project"}, "values": {"plasma_frequency_eV": null, "rms_fermi_velocity_1e5_m_per_s": null, "resistivity_times_mean_free_path_1e-16_ohm_m2": null, "spin_polarisation_of_current_percent": null}, "ground_state": {"method": "r²SCAN+U", "program": "dft", "energy_above_hull_meV_per_atom": 63, "magnetic_order": "ferromagnetic", "kind_of_order_is_decided_in_this_method": false}, "notes_on_the_results": {"notes": ["BoltzTraP2 interpolated the bands from 638 irreducible k-points. The sums over the Fermi surface are at 300 K, without spin–orbit coupling. The plasma frequency is Drude's, unscreened. All electrons are taken to have one mean free path λ, which isn't calculated. Correlations that make electrons heavier are left out. The figures below failed a check, so they are only a guide, and aren't given as values.", "The plasma frequency is 0.20 eV along a, 0.18 along b and 0.16 normal to the ab plane, with a root mean square of 0.18. The root-mean-square velocity is 1.12 × 10⁵ m/s.", "The resistivity times λ is 1600 × 10⁻¹⁶ Ω m² along a, 2000 along b and 2000 normal to the ab plane, with a harmonic mean of 1800. A product of over 999 isn't given as a value, since it is only rough, and the k-mesh's noise can make it far too low.", "The mean plasma frequency is 0.18 eV for the majority spin and 0.00 eV for the minority spin, which add in squares. In these sums the two spins have 0.01 and 0.00 states per eV and atom. With one relaxation time, the current's spin polarisation is 100%, in favour of the majority spin.", "With under 0.02 states per eV and atom at the Fermi level the sums are unsure, since the k-meshes may miss or misjudge such small pockets of carriers. The valence and conduction bands overlap by next to nothing, if at all, so the number of carriers depends strongly on the temperature.", "A plasma frequency under 0.2 eV may be mostly the k-mesh's noise.", "The remaining notes are on the crystal's structure and ground state.", "The crystal comes out as a metal with its U, which suits insulators: a U favours moments, and an order of charges or orbitals that would open a gap can be missed."]}, "run_times": {"this_property": ["r²SCAN+U single point with band energies, 6 runs (22 atoms, 360 k-points, spin-polarised): from 70 s (bands at 95 k-points) to 2.7 min (bands at 320 k-points) on 16 vCPUs (AMD EPYC), summing to 12 min.", "BoltzTraP2, band interpolation and Boltzmann transport, 3 runs (22 atoms, 4 bands): from 3 s (95 irreducible k-points) to 3 s (638 irreducible k-points) on 4 vCPUs (AMD EPYC), summing to 9 s.", "Together these used 3.3 vCPU-hours."]}}